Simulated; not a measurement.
{"formula": "Ti4C2SbS", "space_group": "P-6m2", "property": "orbital make-up of the electronic states", "method": {"name": "r²SCAN, with Löwdin's projections of the states", "program": "our DFT code", "known_error": "In our tests on 61 crystals, our DFT code and VASP agreed within 0.05 eV on a centre and 1 point on a share nine times in ten, but another choice of orbitals often changes a share by 10 to 60% of itself, and typically moves a centre by 0.1 eV, or by 0.3 for an early metal's d and 0.7 for a metal's p."}, "notes": ["Our DFT code projects the states on free atoms' orbitals, made orthogonal by Löwdin's method, and our own script averages over energy, so counts and shares are approximate.", "A shell's centre is the mean energy of the middle 80% of its filled states, over all its element's atoms, and its marks are the means around their 10% and 90% points. Its count includes its share of the bonds, so a formally empty shell has one too.", "Energies are from the Fermi level, and states are counted down to −17 eV. A shell may have gaps between its marks, so its centre is a mean and needn't be a level. Weight in a distant band can pull a mark far out, and the centre too.", "Densities of states are of both spins, and are converged to about 5%, except beside narrow peaks and in dips. Those at the Fermi level are averaged over about 0.1 eV, so beside a steep edge they take in its tail.", "The rest of the states lies in shells that aren't named, such as most elements' outer s, or in no orbital, as between the atoms. Most metals' empty p shells aren't projected on, so their neighbours' counts and shares take in part of that weight.", "These states are calculated without spin–orbit coupling, which would split Sb 5p."], "structure": {"cell": {"a": 3.216, "c": 12.224}, "sites": [["Ti", "2g", 0, 0, 0.3616], ["Ti", "2h", "1/3", "2/3", 0.1818], ["C", "2i", "2/3", "1/3", 0.2699], ["Sb", "1a", 0, 0, 0], ["S", "1d", "1/3", "2/3", 0.5]], "relaxed_in": "r²SCAN", "starting_structure": "a calculated one from the Open Quantum Materials Database"}, "values": {"filled_shells": {"Ti 3d": {"electrons_per_atom": 2.9, "centre_eV": -2.91, "lower_mark_eV": -7.6, "upper_mark_eV": -0.4}, "C 2p": {"electrons_per_atom": 3.4, "centre_eV": -3.67, "lower_mark_eV": -5.2, "upper_mark_eV": -2.8}, "Sb 5s": {"electrons_per_atom": 1.6, "centre_eV": -10.18, "lower_mark_eV": -12.7, "upper_mark_eV": -5.3}, "Sb 5p": {"electrons_per_atom": 3.5, "centre_eV": -4.05, "lower_mark_eV": -7.9, "upper_mark_eV": -1.3}, "S 3p": {"electrons_per_atom": 4.7, "centre_eV": -5.12, "lower_mark_eV": -6.9, "upper_mark_eV": -2.9}}, "states_at_the_fermi_level_per_eV_per_atom": 0.43, "mean_states_per_eV_per_atom_in_ranges_from_the_fermi_level": {"−1.5 to 0 eV": 0.35, "−0.3 to 0 eV": 0.4, "0 to 0.3 eV": 0.64, "0 to 1.5 eV": 0.63}, "shares_at_the_fermi_level_percent": {"Ti 3d": 81, "Sb 5p": 12, "C 2p": 3, "S 3p": 1, "Sb 5s": 1, "the rest": 3}, "states_at_the_fermi_level_per_eV_per_atom_of_its_element": {"Ti 3d": 0.69, "C 2p": 0.048, "Sb 5s": 0.022, "Sb 5p": 0.4, "S 3p": 0.035}}, "ground_state": {"method": "r²SCAN", "program": "our DFT code", "energy_above_hull_meV_per_atom": 8, "magnetic_order": "none"}, "notes_on_the_results": {"notes": ["Within 1.5 eV of the Fermi level the density of states, per eV and atom and averaged over about 0.1 eV, is highest (1.02) at the upper end of that range. Within 1.5 eV of the Fermi level it is lowest (0.26) at −0.55 eV."]}, "run_times": {"this_property": ["Our DFT code, r²SCAN single point with density of states (8 atoms, 507 k-points, 3,174-point k-mesh for the density of states): 53 s on 4 vCPUs (AMD EPYC)."]}}